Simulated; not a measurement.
{"material": "NbAl₃ on 3C-SiC(110)", "family": "contacts to silicon carbide", "design": {"semiconductor": "3C-SiC", "face": "(110)", "contact": "NbAl3"}, "name": "NbAl₃ on 3C-SiC(110)", "semiconductor": "3C-SiC", "semiconductor_face": "(110)", "contact": "NbAl3", "contact_structure": "D0₂₂", "contact_space_group": "I4/mmm", "spin": "none, so any magnetic order is left out", "terminating_element": null, "segregated_element": null, "method": "Periodic cells of alternating semiconductor and contact, each with two interfaces and its own orientation of the contact, which takes the strain. The learned potential PET-MAD chose each cell's endings and arrangement. Our DFT code then relaxed all but the semiconductor's middle in r²SCAN (PAW, 480 eV). A barrier joins r²SCAN's Fermi level to the bulk's HSE06 band edges through the electrostatic potential in that middle, with spin–orbit coupling in the valence edge. It and the interface energy are means of the cell's two interfaces. The interface energy is against the bulk semiconductor and the strained contact, whose strain energy is the learned potential's, at the chemical potentials given, which are in the middle of any range that is left free, and against the pure element for any added atoms. That with no reservoir has each cell at the potentials that favour it least, of those that the two crystals allow. A relaxation has settled once its forces are under 0.12 eV/Å and the next step promises under 0.03 eV, or once they are under 0.35 eV/Å and two steps have gained under 0.03 eV.", "check_against_measurements": {"summary": "This method failed its comparison with measurements on such contacts. Against 8 published barriers of cleanly laid or reacted contacts on bare 6H-SiC, it was 0.39 eV off (root mean square), and 0.18 eV too high on average. Seven more, on oxygen-covered 3C-SiC, were 0.71 eV too low. Over all 15, the difference between two contacts was 0.51 eV off, which is worse than the 0.41 eV of predicting none, and had the right sign in only 12 of 23 pairs that differ by 0.2 eV or more. Most compounds, and interface energies, are unchecked. The calculated gaps are 0.11 to 0.14 eV under the measured ones in Hara's thesis (Kyoto University). So these values are this method's, and aren't known to be a real contact's.", "properties": {}}, "notes": ["every interface is clean and at 0 K; the search lets the outer 3 to 4 Å of each crystal mix, which for a reactive metal can take up most or all of the contact, as that may be only 11 Å thick", "the search is short and can miss the lowest arrangement, and the barriers have no image lowering or band bending", "the k-mesh is shifted to leave out the zone's centre, so states at a band's very edge aren't sampled; a negative barrier means that the Fermi level lies in the band, and its size is rough", "VASP supplied the band edges' small steps from the k-mesh to the true extrema, and the spin–orbit shift"], "electron_barrier_eV": 0.45, "hole_barrier_eV": 1.77, "hse06_band_gap_eV": 2.22, "interface_energy_J_per_m2": 2.72, "interface_energy_with_no_reservoir_J_per_m2": 2.9, "values_are": "means over the cells", "cells_without_a_result": 0, "barrier_standard_error_eV": 0.2, "barrier_standard_error_is": "from the difference between a cell's two interfaces", "chemical_potentials_against_the_elements_eV": {"Si": -0.36, "C": -0.36, "Nb": -0.96, "Al": -0.32}, "cells": [{"contact_face": "(110)", "contact_strains_percent": [1.5, -5.4], "area_angstrom2": 67.0, "formula": "C80Al42Nb12Si80", "electron_barrier_eV": 0.35, "hole_barrier_eV": 1.87, "interface_energy_J_per_m2": 2.64, "rough_electron_barriers_at_the_semiconductors_upper_and_lower_faces_from_the_field_in_its_middle_eV": [0.12, 0.58], "k_mesh": [6, 2, 1], "largest_force_eV_per_angstrom": 0.112, "relaxation_settled": true, "thickest_mixed_layer_angstrom": 0.0, "contact_atoms": 54, "contact_atoms_over_3.6_angstrom_from_the_semiconductors": 35, "structure_from_the_learned_potential": {"lattice_angstrom": [[3.079, 4.354, 0.0], [-9.236, 8.707, 0.0], [1.339, -1.306, 37.538]], "species": ["Nb", "Nb", "Nb", "Al", "Al", "Al", "Al", "Al", "Al", "Al", "Al", "Al", "Al", "Al", "Al", "C", "C", "Si", "C", "Si", "Si", "Si", "Si", "C", "C", "Si", "Si", "C", "Si", "C", "C", "C", "C", "Si", "Si", "C", "C", "Si", "C", "Si", "Si", "Si", "Si", "C", "C", "C", "Si", "C", "Si", "C", "C", "C", "Si", "Si", "Si", "Si", "C", "Si", "C", "Si", "C", "Si", "C", "Si", "C", "Si", "C", "Si", "C", "Si", "C", "Si", "C", "Si", "C", "Si", "C", "Si", "C", "Si", "C", "Si", "C", "Si", "C", "Si", "C", "Si", "C", "Si", "C", "Si", "C", "Si", "C", "Si", "C", "Si", "C", "Si", "C", "Si", "C", "Si", "C", "Si", "C", "Si", "C", "Si", "C", "Si", "C", "Si", "C", "Si", "C", "Si", "C", "Si", "C", "Si", "C", "Si", "C", "Si", "C", "Si", "C", "Si", "C", "Si", "C", "Si", "C", "Si", "Si", "C", "Si", "Si", "C", "C", "Si", "C", "C", "C", "Si", "Si", "Si", "Si", "C", "C", "C", "Si", "C", "Si", "C", "C", "C", "C", "Si", "Si", "C", "Si", "Si", "C", "Si", "Si", "Si", "Si", "C", "Si", "C", "C", "C", "Al", "Al", "Al", "Al", "Al", "Al", "Nb", "Nb", "Nb", "Al", "Al", "Al", "Al", "Al", "Al", "Al", "Al", "Al", "Nb", "Nb", "Nb", "Al", "Al", "Al", "Al", "Al", "Al", "Al", "Al", "Al", "Nb", "Nb", "Nb", "Al", "Al", "Al", "Al", "Al", "Al"], "cartesian_positions_angstrom": [[-3.992, 3.914, -15.487], [-6.078, 8.249, -15.457], [1.202, 3.954, -15.448], [-0.342, 1.748, -15.301], [-2.385, 6.054, -15.228], [-4.454, 10.349, -15.131], [-7.178, 10.491, -14.159], [-4.99, 6.167, -14.148], [0.261, 6.286, -14.101], [-8.496, 8.21, -13.93], [-3.1, 8.182, -13.64], [-0.817, 3.859, -13.594], [-3.369, 4.565, -12.955], [-5.668, 8.885, -12.883], [1.571, 4.405, -12.743], [0.035, 3.281, -11.638], [-3.073, 7.639, -11.62], [-7.64, 10.801, -11.608], [-6.18, 12.087, -11.621], [-4.658, 10.91, -11.582], [-1.57, 6.496, -11.55], [-1.568, 2.25, -11.538], [-4.589, 6.533, -11.536], [-6.155, 7.565, -11.488], [-3.129, 3.25, -11.467], [-3.079, 8.721, -10.071], [0.002, 4.346, -10.041], [1.539, 5.451, -10.01], [0.011, 0.03, -10.032], [-7.676, 9.792, -10.022], [-4.635, 9.8, -10.017], [-1.55, 5.405, -10.012], [-4.614, 5.435, -10.0], [-6.151, 8.68, -9.984], [-3.101, 4.335, -9.963], [-3.081, 7.625, -8.506], [0.002, 3.266, -8.492], [1.549, 2.19, -8.482], [-6.15, 11.986, -8.495], [-1.546, 6.528, -8.471], [-4.618, 10.885, -8.471], [-4.619, 6.535, -8.466], [-1.542, 2.181, -8.46], [-6.159, 7.614, -8.445], [-3.084, 3.253, -8.439], [-7.693, 9.804, -6.94], [-3.078, 8.708, -6.945], [-1.544, 5.438, -6.932], [0.0, 4.354, -6.937], [1.541, 5.44, -6.929], [-4.62, 9.796, -6.931], [-4.617, 5.443, -6.927], [0.004, 0.005, -6.937], [-6.157, 8.709, -6.92], [-3.083, 4.351, -6.913], [-4.617, 10.884, -5.388], [-6.159, 7.62, -5.384], [-1.54, 6.53, -5.389], [-3.079, 3.262, -5.382], [-4.619, 6.532, -5.387], [-3.078, 7.621, -5.397], [-7.696, 10.887, -5.392], [-6.155, 11.976, -5.396], [-1.539, 2.176, -5.386], [-0.001, 3.266, -5.395], [-6.157, 8.708, -3.848], [-4.618, 9.796, -3.848], [-3.079, 4.354, -3.848], [-1.539, 5.442, -3.848], [-3.079, 8.708, -3.848], [-4.618, 5.442, -3.848], [-9.236, 8.708, -3.848], [-7.696, 9.796, -3.848], [0.0, 4.354, -3.848], [1.539, 5.442, -3.848], [-4.618, 10.884, -2.309], [-6.157, 7.619, -2.309], [-1.539, 6.531, -2.309], [-3.079, 3.265, -2.309], [-4.618, 6.531, -2.309], [-3.079, 7.619, -2.309], [-7.696, 10.884, -2.309], [-6.157, 11.973, -2.309], [-1.539, 2.177, -2.309], [0.0, 3.265, -2.309], [-6.157, 8.708, -0.77], [-4.618, 9.796, -0.77], [-3.079, 4.354, -0.77], [-1.539, 5.442, -0.77], [-3.079, 8.708, -0.77], [-4.618, 5.442, -0.77], [-9.236, 8.708, -0.77], [-7.696, 9.796, -0.77], [0.0, 4.354, -0.77], [1.539, 5.442, -0.77], [-4.618, 10.884, 0.77], [-6.157, 7.619, 0.77], [-1.539, 6.531, 0.77], [-3.079, 3.265, 0.77], [-4.618, 6.531, 0.77], [-3.079, 7.619, 0.77], [-7.696, 10.884, 0.77], [-6.157, 11.973, 0.77], [-1.539, 2.177, 0.77], [0.0, 3.265, 0.77], [-6.157, 8.708, 2.309], [-4.618, 9.796, 2.309], [-3.079, 4.354, 2.309], [-1.539, 5.442, 2.309], [-3.079, 8.708, 2.309], [-4.618, 5.442, 2.309], [-9.236, 8.708, 2.309], [-7.696, 9.796, 2.309], [0.0, 4.354, 2.309], [1.539, 5.442, 2.309], [-4.618, 10.884, 3.848], [-6.157, 7.619, 3.848], [-1.539, 6.531, 3.848], [-3.079, 3.265, 3.848], [-4.618, 6.531, 3.848], [-3.079, 7.619, 3.848], [-7.696, 10.884, 3.848], [-6.157, 11.973, 3.848], [-1.539, 2.177, 3.848], [0.0, 3.265, 3.848], [-6.158, 8.706, 5.395], [-4.618, 9.795, 5.396], [-3.081, 4.356, 5.385], [-1.54, 5.441, 5.391], [-3.079, 8.708, 5.387], [-4.62, 5.445, 5.397], [-9.234, 8.703, 5.389], [-7.696, 9.794, 5.397], [0.003, 4.354, 5.382], [1.541, 5.439, 5.376], [-1.536, 2.178, 6.902], [-1.541, 6.528, 6.93], [0.003, 3.263, 6.92], [-4.617, 10.878, 6.942], [-4.622, 6.534, 6.941], [-3.082, 3.264, 6.921], [-3.079, 7.618, 6.93], [1.541, 2.172, 6.943], [-6.152, 11.965, 6.933], [-6.16, 7.62, 6.947], [1.549, 5.438, 8.42], [0.007, 4.359, 8.447], [-3.076, 8.706, 8.459], [-3.089, 4.354, 8.456], [-9.229, 8.7, 8.464], [-1.546, 5.43, 8.476], [-4.615, 9.784, 8.495], [-4.623, 5.449, 8.5], [-6.162, 8.706, 8.494], [-7.697, 9.798, 8.508], [-1.528, 2.192, 9.929], [-3.09, 3.222, 9.961], [-3.065, 7.595, 9.999], [-0.007, 3.281, 9.995], [-6.142, 11.941, 10.015], [-1.537, 6.497, 10.03], [-4.609, 10.864, 10.047], [-6.168, 7.605, 10.043], [-4.625, 6.534, 10.066], [1.526, 2.187, 10.068], [1.547, 5.462, 11.381], [-3.025, 8.752, 11.444], [-0.011, 0.065, 11.46], [0.017, 4.436, 11.491], [-3.068, 4.262, 11.5], [-1.603, 5.424, 11.578], [-6.208, 8.723, 11.577], [-7.714, 9.848, 11.616], [-4.602, 9.756, 11.601], [-4.554, 5.461, 11.642], [-2.996, 6.455, 12.868], [-1.181, 1.918, 13.13], [-5.136, 10.825, 13.178], [1.524, 3.029, 13.357], [-5.448, 7.364, 13.611], [-0.391, 7.348, 13.643], [-8.177, 9.079, 13.895], [-1.123, 4.656, 13.892], [-3.103, 9.05, 13.934], [-3.675, 4.86, 15.311], [1.474, 4.783, 15.32], [-5.688, 9.221, 15.34], [-2.158, 6.928, 15.423], [-0.043, 2.562, 15.418], [-7.218, 6.977, 15.479], [-3.132, 9.119, 16.704], [-8.273, 9.136, 16.696], [-1.087, 4.759, 16.686], [-6.734, 11.316, 16.672], [-2.643, 2.598, 16.615], [-4.695, 6.962, 16.648], [-5.714, 9.131, 18.032], [1.465, 4.781, 18.017], [-3.665, 4.771, 18.012], [-7.254, 6.947, 18.126], [-0.071, 2.602, 18.117], [-2.125, 6.945, 18.12], [-4.688, 6.94, 19.394], [-6.741, 11.318, 19.386], [-2.64, 2.594, 19.36], [-8.275, 9.138, 19.43], [-1.102, 4.772, 19.432], [-3.154, 9.118, 19.448], [-7.253, 6.94, 20.81], [-0.064, 2.606, 20.852], [-2.13, 6.933, 20.857], [-5.719, 9.125, 20.736], [1.466, 4.794, 20.751], [-3.675, 4.763, 20.737]]}, "structure_relaxed_in_r2scan": {"lattice_angstrom": [[3.079, 4.354, 0.0], [-9.236, 8.707, 0.0], [1.329, -1.265, 37.549]], "species": ["Nb", "Nb", "Nb", "Al", "Al", "Al", "Al", "Al", "Al", "Al", "Al", "Al", "Al", "Al", "Al", "C", "C", "Si", "C", "Si", "Si", "Si", "Si", "C", "C", "Si", "Si", "C", "Si", "C", "C", "C", "C", "Si", "Si", "C", "C", "Si", "C", "Si", "Si", "Si", "Si", "C", "C", "C", "Si", "C", "Si", "C", "C", "C", "Si", "Si", "Si", "Si", "C", "Si", "C", "Si", "C", "Si", "C", "Si", "C", "Si", "C", "Si", "C", "Si", "C", "Si", "C", "Si", "C", "Si", "C", "Si", "C", "Si", "C", "Si", "C", "Si", "C", "Si", "C", "Si", "C", "Si", "C", "Si", "C", "Si", "C", "Si", "C", "Si", "C", "Si", "C", "Si", "C", "Si", "C", "Si", "C", "Si", "C", "Si", "C", "Si", "C", "Si", "C", "Si", "C", "Si", "C", "Si", "C", "Si", "C", "Si", "C", "Si", "C", "Si", "C", "Si", "C", "Si", "C", "Si", "C", "Si", "Si", "C", "Si", "Si", "C", "C", "Si", "C", "C", "C", "Si", "Si", "Si", "Si", "C", "C", "C", "Si", "C", "Si", "C", "C", "C", "C", "Si", "Si", "C", "Si", "Si", "C", "Si", "Si", "Si", "Si", "C", "Si", "C", "C", "C", "Al", "Al", "Al", "Al", "Al", "Al", "Nb", "Nb", "Nb", "Al", "Al", "Al", "Al", "Al", "Al", "Al", "Al", "Al", "Nb", "Nb", "Nb", "Al", "Al", "Al", "Al", "Al", "Al", "Al", "Al", "Al", "Nb", "Nb", "Nb", "Al", "Al", "Al", "Al", "Al", "Al"], "cartesian_positions_angstrom": [[-3.928, 3.86, -15.51], [-6.042, 8.171, -15.464], [1.228, 3.891, -15.477], [-0.306, 1.673, -15.354], [-2.353, 6.027, -15.278], [-4.416, 10.266, -15.109], [-7.178, 10.422, -14.133], [-4.967, 6.097, -14.141], [0.278, 6.21, -14.18], [-8.49, 8.111, -13.996], [-3.076, 8.15, -13.657], [-0.798, 3.807, -13.659], [-3.304, 4.533, -12.957], [-5.6, 8.878, -12.89], [1.593, 4.371, -12.757], [0.039, 3.287, -11.648], [-3.079, 7.63, -11.62], [-7.637, 10.81, -11.605], [-6.192, 12.097, -11.602], [-4.664, 10.918, -11.599], [-1.582, 6.498, -11.543], [-1.568, 2.228, -11.531], [-4.591, 6.516, -11.54], [-6.145, 7.576, -11.498], [-3.137, 3.242, -11.465], [-3.084, 8.726, -10.071], [-0.004, 4.351, -10.042], [1.534, 5.461, -9.987], [0.006, 0.037, -10.024], [-7.676, 9.795, -10.017], [-4.634, 9.812, -10.012], [-1.56, 5.405, -10.006], [-4.62, 5.432, -9.991], [-6.148, 8.682, -9.992], [-3.11, 4.331, -9.959], [-3.086, 7.627, -8.502], [0.001, 3.269, -8.488], [1.548, 2.192, -8.484], [-6.153, 11.99, -8.486], [-1.553, 6.527, -8.471], [-4.618, 10.888, -8.473], [-4.623, 6.536, -8.468], [-1.546, 2.187, -8.452], [-6.16, 7.619, -8.445], [-3.09, 3.254, -8.431], [-7.695, 9.806, -6.937], [-3.082, 8.711, -6.945], [-1.547, 5.439, -6.928], [-0.001, 4.358, -6.938], [1.54, 5.444, -6.923], [-4.622, 9.8, -6.928], [-4.62, 5.445, -6.926], [0.003, 0.007, -6.936], [-6.158, 8.712, -6.922], [-3.087, 4.353, -6.912], [-4.617, 10.886, -5.39], [-6.159, 7.622, -5.383], [-1.543, 6.532, -5.389], [-3.081, 3.263, -5.378], [-4.621, 6.534, -5.389], [-3.08, 7.622, -5.396], [-7.696, 10.888, -5.393], [-6.156, 11.977, -5.392], [-1.54, 2.178, -5.386], [-0.002, 3.268, -5.393], [-6.157, 8.708, -3.848], [-4.618, 9.796, -3.848], [-3.079, 4.354, -3.848], [-1.539, 5.442, -3.848], [-3.079, 8.708, -3.848], [-4.618, 5.442, -3.848], [-9.236, 8.708, -3.848], [-7.696, 9.796, -3.848], [0.0, 4.354, -3.848], [1.539, 5.442, -3.848], [-4.618, 10.884, -2.309], [-6.157, 7.619, -2.309], [-1.539, 6.531, -2.309], [-3.079, 3.265, -2.309], [-4.618, 6.531, -2.309], [-3.079, 7.619, -2.309], [-7.696, 10.884, -2.309], [-6.157, 11.973, -2.309], [-1.539, 2.177, -2.309], [0.0, 3.265, -2.309], [-6.157, 8.708, -0.77], [-4.618, 9.796, -0.77], [-3.079, 4.354, -0.77], [-1.539, 5.442, -0.77], [-3.079, 8.708, -0.77], [-4.618, 5.442, -0.77], [-9.236, 8.708, -0.77], [-7.696, 9.796, -0.77], [0.0, 4.354, -0.77], [1.539, 5.442, -0.77], [-4.618, 10.884, 0.77], [-6.157, 7.619, 0.77], [-1.539, 6.531, 0.77], [-3.079, 3.265, 0.77], [-4.618, 6.531, 0.77], [-3.079, 7.619, 0.77], [-7.696, 10.884, 0.77], [-6.157, 11.973, 0.77], [-1.539, 2.177, 0.77], [0.0, 3.265, 0.77], [-6.157, 8.708, 2.309], [-4.618, 9.796, 2.309], [-3.079, 4.354, 2.309], [-1.539, 5.442, 2.309], [-3.079, 8.708, 2.309], [-4.618, 5.442, 2.309], [-9.236, 8.708, 2.309], [-7.696, 9.796, 2.309], [0.0, 4.354, 2.309], [1.539, 5.442, 2.309], [-4.618, 10.884, 3.848], [-6.157, 7.619, 3.848], [-1.539, 6.531, 3.848], [-3.079, 3.265, 3.848], [-4.618, 6.531, 3.848], [-3.079, 7.619, 3.848], [-7.696, 10.884, 3.848], [-6.157, 11.973, 3.848], [-1.539, 2.177, 3.848], [0.0, 3.265, 3.848], [-6.159, 8.707, 5.395], [-4.619, 9.797, 5.398], [-3.083, 4.357, 5.385], [-1.542, 5.444, 5.392], [-3.081, 8.71, 5.385], [-4.622, 5.448, 5.399], [-9.235, 8.708, 5.386], [-7.697, 9.797, 5.397], [0.001, 4.357, 5.38], [1.54, 5.444, 5.376], [-1.537, 2.182, 6.902], [-1.545, 6.534, 6.93], [-0.0, 3.271, 6.917], [-4.622, 10.884, 6.943], [-4.624, 6.539, 6.942], [-3.085, 3.269, 6.925], [-3.082, 7.624, 6.928], [1.538, 2.18, 6.938], [-6.156, 11.972, 6.931], [-6.163, 7.624, 6.95], [1.546, 5.446, 8.418], [0.002, 4.37, 8.444], [-3.085, 8.716, 8.455], [-3.091, 4.36, 8.46], [-9.231, 8.713, 8.461], [-1.551, 5.441, 8.474], [-4.623, 9.794, 8.498], [-4.628, 5.456, 8.498], [-6.17, 8.714, 8.496], [-7.7, 9.811, 8.5], [-1.526, 2.199, 9.925], [-3.09, 3.226, 9.968], [-3.076, 7.61, 9.985], [-0.013, 3.297, 9.982], [-6.144, 11.962, 10.009], [-1.545, 6.507, 10.028], [-4.619, 10.879, 10.052], [-6.183, 7.618, 10.051], [-4.634, 6.546, 10.062], [1.523, 2.212, 10.049], [1.544, 5.467, 11.374], [-3.037, 8.736, 11.454], [-0.016, 0.085, 11.463], [0.015, 4.447, 11.488], [-3.073, 4.261, 11.512], [-1.615, 5.43, 11.572], [-6.217, 8.727, 11.596], [-7.726, 9.882, 11.597], [-4.619, 9.761, 11.606], [-4.56, 5.453, 11.628], [-3.032, 6.441, 12.885], [-1.29, 1.811, 13.185], [-5.205, 10.754, 13.236], [1.472, 2.934, 13.26], [-5.448, 7.399, 13.64], [-0.441, 7.334, 13.636], [-8.124, 9.008, 13.862], [-1.134, 4.616, 13.853], [-3.065, 9.058, 13.921], [-3.681, 4.832, 15.327], [1.493, 4.686, 15.324], [-5.658, 9.187, 15.399], [-2.161, 6.921, 15.425], [-0.029, 2.513, 15.383], [-7.193, 6.951, 15.482], [-3.113, 9.108, 16.708], [-8.242, 9.108, 16.664], [-1.069, 4.745, 16.643], [-6.704, 11.29, 16.646], [-2.606, 2.572, 16.549], [-4.668, 6.942, 16.641], [-5.689, 9.106, 18.055], [1.502, 4.761, 18.003], [-3.632, 4.745, 18.009], [-7.224, 6.925, 18.125], [-0.035, 2.579, 18.086], [-2.097, 6.926, 18.114], [-4.661, 6.916, 19.402], [-6.719, 11.3, 19.376], [-2.611, 2.579, 19.342], [-8.243, 9.115, 19.393], [-1.066, 4.753, 19.376], [-3.127, 9.093, 19.428], [-7.223, 6.914, 20.803], [-0.032, 2.594, 20.828], [-2.104, 6.906, 20.859], [-5.683, 9.1, 20.751], [1.502, 4.78, 20.721], [-3.646, 4.738, 20.734]]}}, {"contact_face": "(103)", "contact_strains_percent": [3.2, -5.6], "area_angstrom2": 53.6, "formula": "C58Al33Nb10Si58", "electron_barrier_eV": 0.55, "hole_barrier_eV": 1.67, "interface_energy_J_per_m2": 2.79, "rough_electron_barriers_at_the_semiconductors_upper_and_lower_faces_from_the_field_in_its_middle_eV": [0.23, 0.88], "k_mesh": [4, 4, 1], "largest_force_eV_per_angstrom": 0.082, "relaxation_settled": true, "thickest_mixed_layer_angstrom": 0.3, "contact_atoms": 43, "contact_atoms_over_3.6_angstrom_from_the_semiconductors": 22, "structure_from_the_learned_potential": {"lattice_angstrom": [[6.157, 4.354, 0.0], [-6.157, 4.354, 0.0], [0.828, 3.214, 35.29]], "species": ["Al", "Al", "Al", "Al", "Nb", "Nb", "Al", "Al", "Al", "C", "Al", "C", "Al", "C", "Si", "C", "Si", "C", "Si", "Si", "C", "Si", "C", "Si", "C", "Si", "Si", "C", "C", "Si", "Si", "C", "C", "C", "C", "Si", "Si", "C", "C", "Si", "Si", "Si", "C", "Si", "C", "Si", "C", "Si", "C", "Si", "C", "Si", "C", "Si", "C", "Si", "C", "Si", "C", "Si", "C", "Si", "C", "Si", "C", "Si", "C", "Si", "C", "Si", "C", "Si", "C", "Si", "C", "Si", "C", "Si", "C", "Si", "C", "Si", "C", "Si", "C", "Si", "C", "Si", "C", "Si", "C", "Si", "C", "Si", "C", "Si", "C", "Si", "C", "Si", "C", "Si", "C", "Si", "C", "Si", "Si", "C", "C", "Si", "C", "C", "Si", "C", "C", "Si", "Si", "Si", "C", "Si", "C", "Si", "Si", "Si", "C", "C", "Al", "Si", "Al", "Al", "Al", "Nb", "Nb", "Al", "Al", "Al", "Al", "Al", "Al", "Nb", "Nb", "Al", "Al", "Al", "Al", "Al", "Al", "Nb", "Nb", "Al", "Al", "Al", "Al", "Al", "Al", "Nb", "Nb", "Al", "Al"], "cartesian_positions_angstrom": [[-3.893, 4.309, -14.87], [-0.663, 6.523, -14.804], [-1.955, 2.217, -14.519], [1.061, 4.447, -14.24], [5.87, 4.517, -13.794], [3.005, 2.219, -13.752], [3.242, 4.73, -12.906], [-1.571, 4.406, -12.878], [-4.377, 4.472, -12.211], [0.065, 7.72, -11.668], [1.538, 6.364, -11.643], [-0.222, 3.478, -11.616], [1.391, 2.488, -11.588], [3.142, 3.328, -11.552], [-1.484, 6.686, -11.557], [-3.006, 3.305, -11.545], [-1.54, 2.185, -11.516], [-4.622, 5.415, -10.083], [-0.002, -0.013, -10.035], [-0.044, 4.398, -10.009], [-1.536, 5.523, -10.003], [3.063, 4.344, -10.0], [-1.542, 1.073, -9.986], [-3.029, 4.382, -9.976], [1.529, 5.381, -9.958], [1.536, 2.172, -8.512], [1.54, 6.523, -8.484], [-0.01, 3.259, -8.486], [0.007, 7.623, -8.479], [-1.539, 2.176, -8.457], [-1.54, 6.558, -8.452], [3.074, 3.26, -8.46], [-3.072, 3.27, -8.462], [1.539, 1.092, -6.95], [-1.535, 5.443, -6.929], [0.004, 4.352, -6.937], [0.003, 0.002, -6.937], [-1.542, 1.083, -6.925], [1.539, 5.448, -6.925], [3.07, 4.354, -6.925], [-3.077, 4.359, -6.925], [1.538, 6.531, -5.388], [0.0, 3.265, -5.392], [-1.537, 6.531, -5.388], [-3.079, 3.267, -5.388], [-1.539, 2.177, -5.388], [3.078, 3.263, -5.387], [1.538, 2.176, -5.396], [0.001, 7.622, -5.392], [-3.079, 4.354, -3.848], [1.539, 5.442, -3.848], [0.0, 0.0, -3.848], [-1.539, 5.442, -3.848], [0.0, 4.354, -3.848], [-1.539, 1.088, -3.848], [3.079, 4.354, -3.848], [1.539, 1.088, -3.848], [-1.539, 6.531, -2.309], [-3.079, 3.265, -2.309], [1.539, 2.177, -2.309], [0.0, 7.619, -2.309], [1.539, 6.531, -2.309], [0.0, 3.265, -2.309], [-1.539, 2.177, -2.309], [3.079, 3.265, -2.309], [-6.157, 4.354, -0.77], [-1.539, 5.442, -0.77], [3.079, 4.354, -0.77], [1.539, 1.088, -0.77], [-3.079, 4.354, -0.77], [1.539, 5.442, -0.77], [0.0, 4.354, -0.77], [-1.539, 1.088, -0.77], [1.539, 2.177, 0.77], [0.0, 7.619, 0.77], [-1.539, 2.177, 0.77], [3.079, 3.265, 0.77], [-1.539, 6.531, 0.77], [-3.079, 3.265, 0.77], [1.539, 6.531, 0.77], [0.0, 3.265, 0.77], [3.079, 4.354, 2.309], [1.539, 1.088, 2.309], [0.0, 4.354, 2.309], [-1.539, 1.088, 2.309], [-6.157, 4.354, 2.309], [-1.539, 5.442, 2.309], [-3.079, 4.354, 2.309], [1.539, 5.442, 2.309], [-1.539, 2.177, 3.848], [3.079, 3.265, 3.848], [1.539, 6.531, 3.848], [0.0, 3.265, 3.848], [1.539, 2.177, 3.848], [0.0, 7.619, 3.848], [-1.539, 6.531, 3.848], [-3.079, 3.265, 3.848], [-0.006, 4.35, 5.39], [-1.536, 1.094, 5.412], [-3.076, 4.342, 5.391], [1.537, 5.438, 5.399], [3.08, 4.362, 5.393], [-4.61, 5.44, 5.38], [0.004, 0.008, 5.38], [-1.545, 5.438, 5.371], [-1.542, 6.545, 6.878], [1.53, 2.198, 6.893], [0.006, 7.604, 6.909], [-0.005, 3.258, 6.932], [1.542, 6.516, 6.946], [3.072, 3.286, 6.953], [-3.077, 3.238, 6.96], [-1.528, 2.149, 6.996], [-1.52, 5.414, 8.347], [1.505, 1.098, 8.396], [-3.092, 4.42, 8.416], [0.024, 8.668, 8.443], [0.01, 4.318, 8.483], [1.513, 5.473, 8.538], [3.105, 4.361, 8.532], [4.64, 5.397, 8.574], [-1.429, 6.364, 9.914], [1.504, 2.072, 9.986], [1.004, 6.747, 9.982], [3.108, 3.159, 10.03], [0.133, 3.381, 10.106], [-1.373, 2.019, 10.376], [-2.967, 4.174, 10.747], [1.778, 4.45, 11.062], [-5.49, 4.629, 11.722], [3.476, 2.461, 11.952], [-0.78, 4.759, 12.106], [2.313, 6.828, 12.262], [4.284, 4.876, 12.807], [0.986, 2.584, 13.008], [-0.205, 7.008, 13.37], [-3.227, 4.747, 13.521], [1.674, 4.875, 14.012], [-1.444, 2.73, 14.05], [3.468, 2.767, 14.59], [0.387, 0.557, 14.608], [-0.863, 4.989, 15.153], [-3.979, 2.77, 15.203], [0.938, 2.835, 15.777], [4.04, 5.016, 15.776], [-3.394, 5.062, 16.349], [-0.305, 7.252, 16.35], [1.506, 5.111, 16.892], [-1.588, 2.942, 16.895], [3.284, 2.978, 17.502], [0.231, 0.814, 17.534], [-1.016, 5.239, 18.037], [-4.118, 3.012, 18.103], [0.781, 3.106, 18.675], [3.883, 5.232, 18.661], [-0.476, 7.497, 19.341], [-3.549, 5.301, 19.169], [1.394, 5.374, 19.849], [-1.759, 3.135, 19.757]]}, "structure_relaxed_in_r2scan": {"lattice_angstrom": [[6.157, 4.354, 0.0], [-6.157, 4.354, 0.0], [0.862, 3.153, 35.279]], "species": ["Al", "Al", "Al", "Al", "Nb", "Nb", "Al", "Al", "Al", "C", "Al", "C", "Al", "C", "Si", "C", "Si", "C", "Si", "Si", "C", "Si", "C", "Si", "C", "Si", "Si", "C", "C", "Si", "Si", "C", "C", "C", "C", "Si", "Si", "C", "C", "Si", "Si", "Si", "C", "Si", "C", "Si", "C", "Si", "C", "Si", "C", "Si", "C", "Si", "C", "Si", "C", "Si", "C", "Si", "C", "Si", "C", "Si", "C", "Si", "C", "Si", "C", "Si", "C", "Si", "C", "Si", "C", "Si", "C", "Si", "C", "Si", "C", "Si", "C", "Si", "C", "Si", "C", "Si", "C", "Si", "C", "Si", "C", "Si", "C", "Si", "C", "Si", "C", "Si", "C", "Si", "C", "Si", "C", "Si", "Si", "C", "C", "Si", "C", "C", "Si", "C", "C", "Si", "Si", "Si", "C", "Si", "C", "Si", "Si", "Si", "C", "C", "Al", "Si", "Al", "Al", "Al", "Nb", "Nb", "Al", "Al", "Al", "Al", "Al", "Al", "Nb", "Nb", "Al", "Al", "Al", "Al", "Al", "Al", "Nb", "Nb", "Al", "Al", "Al", "Al", "Al", "Al", "Nb", "Nb", "Al", "Al"], "cartesian_positions_angstrom": [[-3.932, 4.362, -14.889], [-0.657, 6.574, -14.775], [-1.937, 2.239, -14.511], [1.072, 4.46, -14.218], [5.813, 4.56, -13.794], [3.036, 2.237, -13.737], [3.225, 4.74, -12.9], [-1.594, 4.415, -12.857], [-4.406, 4.446, -12.232], [0.064, 7.703, -11.654], [1.546, 6.354, -11.608], [-0.227, 3.488, -11.607], [1.385, 2.486, -11.593], [3.141, 3.322, -11.553], [-1.48, 6.671, -11.556], [-3.008, 3.298, -11.583], [-1.529, 2.18, -11.516], [-4.62, 5.413, -10.08], [0.001, -0.018, -10.026], [-0.046, 4.399, -10.0], [-1.539, 5.523, -9.989], [3.066, 4.341, -9.994], [-1.534, 1.07, -9.991], [-3.03, 4.38, -9.984], [1.53, 5.374, -9.932], [1.54, 2.173, -8.51], [1.539, 6.522, -8.473], [-0.009, 3.256, -8.481], [0.005, 7.621, -8.47], [-1.534, 2.172, -8.462], [-1.54, 6.556, -8.446], [3.078, 3.26, -8.455], [-3.07, 3.267, -8.47], [1.54, 1.092, -6.947], [-1.535, 5.44, -6.924], [0.005, 4.351, -6.934], [0.004, 0.003, -6.934], [-1.542, 1.083, -6.924], [1.54, 5.448, -6.916], [3.071, 4.354, -6.924], [-3.076, 4.356, -6.93], [1.539, 6.532, -5.387], [0.0, 3.264, -5.389], [-1.537, 6.531, -5.388], [-3.078, 3.267, -5.387], [-1.539, 2.176, -5.39], [3.078, 3.263, -5.385], [1.54, 2.176, -5.397], [0.001, 7.622, -5.388], [-3.079, 4.354, -3.848], [1.539, 5.442, -3.848], [0.0, 0.0, -3.848], [-1.539, 5.442, -3.848], [0.0, 4.354, -3.848], [-1.539, 1.088, -3.848], [3.079, 4.354, -3.848], [1.539, 1.088, -3.848], [-1.539, 6.531, -2.309], [-3.079, 3.265, -2.309], [1.539, 2.177, -2.309], [0.0, 7.619, -2.309], [1.539, 6.531, -2.309], [0.0, 3.265, -2.309], [-1.539, 2.177, -2.309], [3.079, 3.265, -2.309], [-6.157, 4.354, -0.77], [-1.539, 5.442, -0.77], [3.079, 4.354, -0.77], [1.539, 1.088, -0.77], [-3.079, 4.354, -0.77], [1.539, 5.442, -0.77], [0.0, 4.354, -0.77], [-1.539, 1.088, -0.77], [1.539, 2.177, 0.77], [0.0, 7.619, 0.77], [-1.539, 2.177, 0.77], [3.079, 3.265, 0.77], [-1.539, 6.531, 0.77], [-3.079, 3.265, 0.77], [1.539, 6.531, 0.77], [0.0, 3.265, 0.77], [3.079, 4.354, 2.309], [1.539, 1.088, 2.309], [0.0, 4.354, 2.309], [-1.539, 1.088, 2.309], [-6.157, 4.354, 2.309], [-1.539, 5.442, 2.309], [-3.079, 4.354, 2.309], [1.539, 5.442, 2.309], [-1.539, 2.177, 3.848], [3.079, 3.265, 3.848], [1.539, 6.531, 3.848], [0.0, 3.265, 3.848], [1.539, 2.177, 3.848], [0.0, 7.619, 3.848], [-1.539, 6.531, 3.848], [-3.079, 3.265, 3.848], [-0.015, 4.353, 5.388], [-1.543, 1.093, 5.41], [-3.082, 4.344, 5.39], [1.53, 5.437, 5.395], [3.074, 4.362, 5.392], [-4.616, 5.443, 5.382], [-0.002, 0.009, 5.379], [-1.553, 5.443, 5.372], [-1.547, 6.554, 6.878], [1.518, 2.208, 6.891], [-0.002, 7.612, 6.905], [-0.02, 3.261, 6.928], [1.525, 6.517, 6.939], [3.061, 3.291, 6.952], [-3.092, 3.233, 6.953], [-1.537, 2.145, 6.996], [-1.54, 5.417, 8.337], [1.496, 1.122, 8.388], [-3.11, 4.424, 8.402], [0.034, 8.676, 8.453], [-0.018, 4.323, 8.478], [1.488, 5.475, 8.528], [3.091, 4.368, 8.532], [4.63, 5.394, 8.576], [-1.462, 6.352, 9.907], [1.475, 2.08, 9.994], [0.968, 6.735, 9.977], [3.09, 3.154, 10.042], [0.113, 3.4, 10.116], [-1.408, 2.031, 10.383], [-2.974, 4.187, 10.726], [1.813, 4.455, 11.09], [-5.436, 4.649, 11.712], [3.499, 2.45, 11.954], [-0.754, 4.745, 12.088], [2.374, 6.835, 12.26], [4.296, 4.877, 12.822], [1.04, 2.59, 13.007], [-0.165, 6.978, 13.376], [-3.171, 4.721, 13.566], [1.719, 4.858, 14.001], [-1.408, 2.707, 14.049], [3.501, 2.76, 14.576], [0.419, 0.562, 14.586], [-0.833, 4.977, 15.173], [-3.945, 2.752, 15.208], [0.988, 2.817, 15.782], [4.076, 4.999, 15.782], [-3.355, 5.045, 16.358], [-0.277, 7.246, 16.345], [1.538, 5.103, 16.874], [-1.556, 2.93, 16.875], [3.309, 2.963, 17.518], [0.275, 0.799, 17.551], [-0.975, 5.206, 18.051], [-4.057, 2.975, 18.131], [0.804, 3.09, 18.686], [3.929, 5.216, 18.669], [-0.432, 7.477, 19.332], [-3.503, 5.267, 19.17], [1.431, 5.343, 19.895], [-1.719, 3.111, 19.777]]}}], "notes_on_the_results": {"notes": ["the search could add or remove atoms at the chemical potentials given, as if from a reservoir, and the interface energy includes what that gained; had the two crystals been their only source, with pure elements left over, the same cells would give 2.90 J/m², or less if those elements reacted in turn"]}, "run_times": ["structure search with the learned potential PET-MAD, 2 runs (159 to 214 atoms): 845 to 1,129 s each on 16 vCPUs (AMD EPYC, Intel Xeon).", "r²SCAN relaxation in our DFT code, 2 runs (159 to 214 atoms): 73 to 418 s each on 16 vCPUs (AMD EPYC).", "r²SCAN single point in our DFT code (214 atoms): 743 s on 16 vCPUs (AMD EPYC).", "r²SCAN single point in our DFT code (159 atoms): 115 s on 16 vCPUs (AMD EPYC)."]}